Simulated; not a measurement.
{"formula": "Ba3YRu2O9", "space_group": "P6_3/mmc", "property": "relaxed structure and formation energy", "method": {"name": "r²SCAN", "program": "dft", "known_error": "On oxides and halides in our tests, it missed measured formation enthalpies by 0.07 eV per atom and volumes by 1% on average. Its competing phases and elements may have used any of our builds. Put on one zero, their energies agreed within 0.13 meV per atom in nine of ten, but about one magnetic run in fifty ended in another state."}, "notes": ["A learned potential took the relaxation's first steps, and DFT finished it. No distortion of lower symmetry was looked for, except any that an order of spins or orbitals brings, so the crystal may be unstable against one.", "The hull is built from a list of measured and predicted phases of these elements, in the same method. Most of those were relaxed by a learned potential and then loosely by DFT, which in a few left the potential's cell as it was.", "In our tests the cohesive energies of 22 transition metals missed by 0.4 eV per atom on average, and a compound carries its elements' errors in proportion.", "A label such as Ba1 counts that element's sites, in the structure's order.", "The formation energy is relative to bcc Ba, hcp Y (ferromagnetic in r²SCAN, unlike the real metal; the moments lower that metal by about 40 meV per Y atom), hcp Ru and O₂ molecules.", "Our list of phases has no other structure of this formula, so none was compared.", "The calculation leaves out spin–orbit coupling, which is strong on Ru, and can change or remove the moments, and with them the order and any gap.", "r²SCAN can choose the wrong magnetic order, or give one to a crystal that really has none."], "caution": "Some of these results are doubtful; see the notes after them.", "values": {"formation_energy_eV_per_atom": -2.52, "energy_above_hull_meV_per_atom": 0, "cohesive_energy_eV_per_atom": 5.75, "band_gap_eV": 0.7, "gap_is_direct": false, "least_direct_gap_eV": 0.83, "density_g_per_cm3": 6.43, "volume_Å3_per_atom": 14.59, "magnetic_order": "antiferromagnetic", "kind_of_order_is_decided_in_this_method": true, "net_moment_μB_per_formula_unit": 0.0, "dimensions_of_bonding": 3, "is_polar": false, "nearest_neighbours_Å": {"Ru–O": 1.93, "Y–O": 2.21, "Ba–O": 2.85}, "neighbours": {"Ba1": "12 O (6 at 2.95 and 6 at 2.96 Å) [BaO₁₂ anticuboctahedron]", "Ba2": "12 O (3 at 2.85, 6 at 2.96 and 3 at 3.15 Å) [BaO₁₂ cuboctahedron]", "Y": "6 O at 2.21 Å [YO₆ octahedron]", "Ru": "6 O (3 at 1.93 and 3 at 2.04 Å) and 1 Ru at 2.55 Å [RuO₆ octahedron, angles 85 to 93°]", "O1": "2 Ru at 2.04 Å (77° apart) and 4 Ba (2 at 2.85 and 2 at 2.96 Å)", "O2": "1 Ru at 1.93 Å, 1 Y at 2.21 Å and 4 Ba (1 at 2.95, 2 at 2.96 and 1 at 3.15 Å)"}, "shortest_distances_of_other_pairs_Å": {"Ba–Ru": 3.53, "Ba–Y": 3.62}, "lowest_mixture_of_other_formulas": [{"formula": "Ba2YRuO6", "space_group": "Fm-3m", "share_of_atoms": 0.667, "formation_energy_eV_per_atom": -2.753, "structure_is_from": "the Materials Project"}, {"formula": "BaRuO3", "space_group": "P6_3/mmc", "share_of_atoms": 0.333, "formation_energy_eV_per_atom": -2.047, "structure_is_from": "the Materials Project"}], "energy_above_that_mixture_meV_per_atom": -2}, "structure": {"cell": {"a": 5.911, "c": 14.463}, "sites": [["Ba", "2b", 0, 0, 0.25], ["Ba", "4f", "1/3", "2/3", 0.0982], ["Y", "2a", 0, 0, 0], ["Ru", "4f", "1/3", "2/3", 0.6617], ["O", "6h", 0.5111, 0.0222, 0.25], ["O", "12k", 0.1757, 0.3514, 0.5886]], "relaxed_in": "r²SCAN", "before_relaxation": {"source": "a calculated one from the Materials Project", "space_group": "P6_3/mmc", "cell": {"a": 5.962, "c": 14.617}, "sites": [["Ba", "2b", 0, 0, 0.25], ["Ba", "4f", "1/3", "2/3", 0.0946], ["Y", "2a", 0, 0, 0], ["Ru", "4f", "1/3", "2/3", 0.6644], ["O", "6h", 0.5099, 0.0198, 0.25], ["O", "12k", 0.1762, 0.3524, 0.5883]]}}, "notes_on_the_results": {"notes": ["Through its 12 O, Ba1 shares faces with 6 Ba, 2 Y and 6 Ru, and corners with 12 Ba. Through its 12 O, Ba2 shares faces with 7 Ba, 3 Y and 4 Ru, and corners with 9 Ba and 3 Ru. Through its 6 O, Y shares faces with 8 Ba, and corners with 6 Ru. Through its 6 O, Ru shares faces with 7 Ba and 1 Ru, and corners with 3 Ba and 3 Y.", "The relaxed crystal is itself among the listed phases, one from the Materials Project, and the Materials Project or the COD lists a sample in its space group.", "The band gap is indirect, from K to A. The least direct gap lies at L.", "Without a U, the gap in r²SCAN of a compound with moments on an open d shell can be several times too narrow."]}, "run_times": {"relaxation_and_ground_state": ["r²SCAN single point, 13 runs: from 8 s (30 atoms, 50 k-points, light settings) to 3.8 min (60 atoms, 36 k-points, spin-polarised, light settings) on 4 vCPUs, summing to 12 min.", "r²SCAN single point, 3 runs (60 atoms, 36 k-points, spin-polarised, light settings): 45 to 48 s each on 16 vCPUs (Intel Xeon), summing to 2.3 min.", "r²SCAN relaxation, 3 runs (30 atoms): from 55 s (50 k-points, spin-polarised, 6 steps) to 2.6 min (147 k-points, spin-polarised, 5 steps) on 4 vCPUs (Intel Xeon), summing to 4.5 min.", "r²SCAN relaxation (30 atoms, 147 k-points, 3 steps): 4 s on one H100 GPU.", "r²SCAN single point with band energies (30 atoms, 147 k-points, bands at 47 k-points, spin-polarised): 4.0 min on 4 vCPUs (Intel Xeon 6975P-C).", "r²SCAN single point with band energies (30 atoms, 147 k-points, bands at 31 k-points, spin-polarised): 5 s on one H100 GPU.", "Together these used 2.0 vCPU-hours and 8 s of an H100."]}}